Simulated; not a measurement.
{"formula": "RhPt7Cu4", "space_group": "P-3m1", "property": "orbital make-up of the electronic states", "method": {"name": "r²SCAN, with Löwdin's projections of the states", "program": "our DFT code", "known_error": "In our tests on 61 crystals, our DFT code and VASP agreed within 0.05 eV on a centre and 1 point on a share nine times in ten, but another choice of orbitals often changes a share by 10 to 60% of itself, and typically moves a centre by 0.1 eV, or by 0.3 for an early metal's d and 0.7 for a metal's p."}, "notes": ["Our DFT code projects the states on free atoms' orbitals, made orthogonal by Löwdin's method, and our own script averages over energy, so counts and shares are approximate.", "A shell's centre is the mean energy of the middle 80% of its filled states, over all its element's atoms, and its marks are the means around their 10% and 90% points. Its count includes its share of the bonds, so a formally empty shell has one too.", "Energies are from the Fermi level, and states are counted down to −12 eV. A shell may have gaps between its marks, so its centre is a mean and needn't be a level. Weight in a distant band can pull a mark far out, and the centre too.", "Densities of states are of both spins, and are converged to about 5%, except beside narrow peaks and in dips. Those at the Fermi level are averaged over about 0.1 eV, so beside a steep edge they take in its tail.", "The rest of the states lies in shells that aren't named, such as most elements' outer s, or in no orbital, as between the atoms. Most metals' empty p shells aren't projected on, so their neighbours' counts and shares take in part of that weight.", "These states are calculated without spin–orbit coupling, which would split Pt 5d.", "The remaining notes are on the crystal's structure and ground state.", "The magnetic orders were compared without spin–orbit coupling, which is strong on Rh, and can change which is lowest.", "r²SCAN can give a metal moments that are too large, or that the real one lacks, and can choose the wrong order."], "values": {"filled_shells": {"Rh 4d": {"electrons_per_atom": 8.1, "centre_eV": -2.75, "lower_mark_eV": -5.5, "upper_mark_eV": -0.5}, "Pt 5d": {"electrons_per_atom": 9.0, "centre_eV": -3.42, "lower_mark_eV": -6.0, "upper_mark_eV": -0.7}, "Cu 3d": {"electrons_per_atom": 9.8, "centre_eV": -2.31, "lower_mark_eV": -4.1, "upper_mark_eV": -1.0}}, "states_at_the_fermi_level_per_eV_per_atom": 0.91, "mean_states_per_eV_per_atom_in_ranges_from_the_fermi_level": {"−1.5 to 0 eV": 1.44, "−0.3 to 0 eV": 1.07, "0 to 0.3 eV": 0.73, "0 to 1.5 eV": 0.44}, "shares_at_the_fermi_level_percent": {"Pt 5d": 62, "Rh 4d": 17, "Cu 3d": 13, "the rest": 9}, "states_at_the_fermi_level_per_eV_per_atom_of_its_element": {"Rh 4d": 1.84, "Pt 5d": 0.96, "Cu 3d": 0.34}}, "structure": {"cell": {"a": 2.722, "c": 26.304}, "sites": [["Rh", "1a", 0, 0, 0], ["Pt", "1b", 0, 0, 0.5], ["Pt", "2c", 0, 0, 0.2468], ["Pt", "2d", "1/3", "2/3", 0.0863], ["Pt", "2d", "1/3", "2/3", 0.3391], ["Cu", "2d", "1/3", "2/3", 0.5809], ["Cu", "2d", "1/3", "2/3", 0.8332]], "relaxed_in": "r²SCAN", "starting_structure": "a calculated one from the Alexandria database"}, "ground_state": {"method": "r²SCAN", "program": "our DFT code", "energy_above_hull_meV_per_atom": 31, "magnetic_order": "ferromagnetic"}, "notes_on_the_results": {"notes": ["Within 1.5 eV of the Fermi level the density of states, per eV and atom and averaged over about 0.1 eV, is highest (1.87) at −1.15 eV. Within 1.5 eV of the Fermi level it is lowest (0.28) at the upper end of that range."]}, "run_times": {"this_property": ["Our DFT code, r²SCAN single point with density of states (12 atoms, 675 k-points, 2,352-point k-mesh for the density of states, spin-polarised): 86 s on 16 vCPUs (Intel Xeon)."]}}